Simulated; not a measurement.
{"formula": "Zr6RhBi", "space_group": "Pm-3", "property": "Bader charges", "method": {"name": "r²SCAN, with Bader's analysis of the density", "program": "our DFT code", "known_error": "In our tests on over 100 crystals, our DFT code's and VASP's mean charges of an element differed by 0.01 e in the median, and by about 0.3 e at most, in perchlorates, where our DFT code's match a calculation with all the electrons."}, "notes": ["A Bader charge is not an oxidation state: in a salt it's usually smaller, and in an alloy it also counts how the atoms share the space.", "Our own script averages the atoms' charges, and gives any maximum of the density on a bond between two like atoms of a non-metal or metalloid to those atoms.", "Electrons between the atoms, as in an electride, count as an atom's unless the density has a maximum there.", "The values leave out spin–orbit coupling."], "values": {"mean_charges_e": {"Zr": 0.63, "Rh": -2.29, "Bi": -1.52}, "mean_basin_volumes_Å3": {"Zr": 18.7, "Rh": 28.7, "Bi": 30.3}}, "structure": {"cell": {"a": 5.555}, "sites": [["Zr", "6f", 0.2384, 0, 0.5], ["Rh", "1a", 0, 0, 0], ["Bi", "1b", 0.5, 0.5, 0.5]], "relaxed_in": "r²SCAN", "starting_structure": "a calculated one from the Alexandria database"}, "ground_state": {"method": "r²SCAN", "program": "our DFT code", "energy_above_hull_meV_per_atom": 102, "magnetic_order": "none"}, "run_times": {"this_property": ["Our DFT code, r²SCAN single point with Bader charges (8 atoms, 500 k-points): 11 s on 4 vCPUs (AMD EPYC)."]}}